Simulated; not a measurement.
{"material": "PtSb on β-Ga₂O₃(100)", "family": "contacts to zinc oxide and gallium oxide", "design": {"semiconductor": "beta-Ga2O3", "face": "(100)", "contact": "PtSb"}, "name": "PtSb on β-Ga₂O₃(100)", "semiconductor": "beta-Ga2O3", "semiconductor_face": "(100)", "contact": "PtSb", "contact_structure": "relaxed from COD 1538731", "contact_space_group": "P6_3/mmc", "spin": "none, so any magnetic order is left out", "terminating_element": null, "segregated_element": null, "method": "Periodic cells of alternating semiconductor and contact, each with two interfaces and its own orientation of the contact, which takes the strain. The learned potential PET-MAD chose each cell's endings and arrangement. The DFT code then relaxed all but the semiconductor's middle in r²SCAN (PAW, 480 eV). A barrier joins r²SCAN's Fermi level to the bulk's HSE06 band edges through the electrostatic potential in that middle. It and the interface energy are means of the cell's two interfaces. The interface energy is against the bulk semiconductor and the strained contact, whose strain energy is the learned potential's, at the chemical potentials given, which are in the middle of any range that is left free, and against the pure element for any added atoms. That with no reservoir has each cell at the potentials that favour it least, of those that the two crystals allow. A relaxation has settled once its forces are under 0.12 eV/Å and the next step promises under 0.03 eV, or once they are under 0.35 eV/Å and two steps have gained under 0.03 eV.", "check_against_measurements": {"summary": "This method failed its comparison with measurements on such contacts. Against published electron barriers of 28 contacts on ZnO and β-Ga₂O₃, it was 0.57 eV off (root mean square), and 0.28 eV too low on average. The difference between two contacts was 0.75 eV off, which is worse than the 0.25 eV of predicting none, as it makes barriers vary with the metal far more than measured ones do. Compounds and interface energies are unchecked. That comparison came before the search was made to favour stoichiometric faces, and a rerun of most of its cases was still worse than predicting none. The calculated gaps of ZnO and β-Ga₂O₃ are only 2.50 and 4.19 eV, against a measured 3.35 (as quoted in Allen's thesis, University of Canterbury, 2008) and 4.88 (as quoted by Mock et al., Physical Review B 96, 245205, 2017), so hole barriers are probably too low. So these values are this method's, and aren't known to be a real contact's.", "properties": {}}, "notes": ["every interface is clean and at 0 K; the search lets the outer 3 to 4 Å of each crystal mix, which for a reactive metal can take up most or all of the contact, as that may be only 11 Å thick", "the search is short and can miss the lowest arrangement, and the barriers have no image lowering or band bending", "the k-mesh is shifted to leave out the zone's centre, so states at a band's very edge aren't sampled; a negative barrier means that the Fermi level lies in the band, and its size is rough", "in choosing the cells, any more or less O than a stoichiometric face has was priced at whichever end of the semiconductor's range of chemical potentials favours it least"], "caution": "Some of these results are doubtful; see the notes after them.", "electron_barrier_eV": 1.22, "hole_barrier_eV": 2.96, "hse06_band_gap_eV": 4.19, "interface_energy_J_per_m2": 1.1, "interface_energy_with_no_reservoir_J_per_m2": 1.25, "values_are": "means over the cells", "cells_without_a_result": 0, "barrier_standard_error_eV": 0.16, "barrier_standard_error_is": "from the 0.27 eV by which such a contact's cells usually scatter", "chemical_potentials_against_the_elements_eV": {"Ga": -2.61, "O": -1.74, "Pt": -0.43, "Sb": -0.43}, "cells": [{"contact_face": "(10-11)", "contact_strains_percent": [1.4, -5.4], "area_angstrom2": 52.9, "formula": "Ga48O72Pt18Sb20", "electron_barrier_eV": 1.34, "hole_barrier_eV": 2.85, "interface_energy_J_per_m2": 1.08, "k_mesh": [4, 4, 1], "largest_force_eV_per_angstrom": 0.113, "relaxation_settled": true, "thickest_mixed_layer_angstrom": 0.0, "contact_atoms": 38, "contact_atoms_over_3.6_angstrom_from_the_semiconductors": 32, "structure_from_the_learned_potential": {"lattice_angstrom": [[3.038, 5.808, 0.0], [-6.077, 5.808, 0.0], [-2.678, 3.295, 40.36]], "species": ["Sb", "Sb", "Pt", "Pt", "Pt", "Pt", "Sb", "Sb", "Sb", "Sb", "O", "O", "O", "O", "O", "O", "Ga", "Ga", "Ga", "Ga", "Ga", "Ga", "O", "O", "O", "O", "O", "O", "Ga", "Ga", "Ga", "Ga", "Ga", "Ga", "O", "O", "O", "O", "O", "O", "O", "O", "O", "O", "O", "O", "Ga", "Ga", "Ga", "Ga", "Ga", "Ga", "O", "O", "O", "O", "O", "O", "Ga", "Ga", "Ga", "Ga", "Ga", "Ga", "O", "O", "O", "O", "O", "O", "O", "O", "O", "O", "O", "O", "Ga", "Ga", "Ga", "Ga", "Ga", "Ga", "O", "O", "O", "O", "O", "O", "Ga", "Ga", "Ga", "Ga", "Ga", "Ga", "O", "O", "O", "O", "O", "O", "O", "O", "O", "O", "O", "O", "Ga", "Ga", "Ga", "Ga", "Ga", "Ga", "O", "O", "O", "O", "O", "O", "Ga", "Ga", "Ga", "Ga", "Ga", "Ga", "O", "O", "O", "O", "O", "O", "Sb", "Sb", "Sb", "Sb", "Pt", "Pt", "Pt", "Pt", "Pt", "Pt", "Sb", "Sb", "Sb", "Sb", "Pt", "Pt", "Sb", "Sb", "Pt", "Pt", "Sb", "Sb", "Pt", "Pt", "Sb", "Sb", "Pt", "Pt"], "cartesian_positions_angstrom": [[-2.997, 5.948, -16.853], [0.041, 3.047, -16.834], [-1.332, 7.576, -15.456], [1.694, 4.68, -15.43], [-3.035, 5.863, -14.188], [0.006, 2.969, -14.135], [-5.644, 6.19, -14.134], [-2.61, 3.278, -14.116], [-3.338, 8.562, -13.767], [-0.322, 5.667, -13.695], [-1.502, 7.478, -11.008], [-1.524, 1.678, -10.996], [-4.567, 7.476, -10.993], [1.506, 4.218, -10.978], [-1.504, 10.017, -10.967], [-1.522, 4.215, -10.977], [-3.031, 8.759, -10.755], [-0.004, 2.934, -10.745], [-3.037, 2.94, -10.709], [1.516, 5.856, -10.068], [-1.516, 5.856, -10.068], [-4.554, 5.848, -10.066], [-0.001, 0.056, -9.025], [-3.033, 5.869, -9.022], [-0.0, 5.87, -9.018], [-3.035, 8.719, -8.852], [-3.037, 2.912, -8.824], [-0.003, 2.914, -8.844], [1.521, 2.944, -7.817], [-1.525, 8.754, -7.802], [-1.513, 2.946, -7.798], [-3.04, 11.571, -7.057], [-3.038, 5.764, -7.056], [0.001, 5.761, -7.054], [-4.558, 4.564, -6.967], [1.52, 4.558, -6.97], [-1.518, 4.563, -6.962], [-4.557, 7.155, -6.878], [-1.52, 7.155, -6.873], [1.521, 7.152, -6.873], [-3.04, 5.966, -5.052], [0.002, 0.158, -5.053], [0.001, 5.966, -5.052], [-3.038, 8.578, -4.931], [0.0, 2.77, -4.931], [0.0, 8.578, -4.931], [-1.519, 7.369, -4.864], [-4.557, 7.369, -4.864], [-1.519, 1.561, -4.864], [-3.038, 4.38, -4.054], [-3.038, 10.188, -4.054], [0.0, 4.38, -4.054], [-1.519, 4.423, -3.02], [-4.557, 4.423, -3.02], [1.519, 4.423, -3.02], [-1.519, 7.234, -2.931], [-4.557, 7.234, -2.931], [1.519, 7.234, -2.931], [0.0, 7.276, -1.897], [-3.038, 7.276, -1.897], [0.0, 1.469, -1.897], [-1.519, 4.288, -1.087], [-1.519, 10.096, -1.087], [1.519, 4.288, -1.087], [0.0, 3.079, -1.02], [-3.038, 3.079, -1.02], [-3.038, 8.886, -1.02], [0.0, 5.69, -0.913], [-3.038, 5.69, -0.913], [-3.038, 11.498, -0.913], [-1.519, 4.504, 0.913], [-4.557, 4.504, 0.913], [1.519, 4.504, 0.913], [-1.519, 7.116, 1.02], [-4.557, 7.116, 1.02], [1.519, 7.116, 1.02], [0.0, 5.907, 1.087], [-3.038, 5.907, 1.087], [0.0, 0.099, 1.087], [-1.519, 2.918, 1.897], [-1.519, 8.726, 1.897], [1.519, 2.918, 1.897], [0.0, 2.961, 2.931], [-3.038, 2.961, 2.931], [-3.038, 8.769, 2.931], [0.0, 5.772, 3.02], [-3.038, 5.772, 3.02], [-3.038, 11.58, 3.02], [1.519, 5.814, 4.054], [-1.519, 5.814, 4.054], [-4.557, 5.814, 4.054], [0.0, 2.826, 4.864], [0.0, 8.634, 4.864], [-3.038, 8.634, 4.864], [-4.557, 7.424, 4.931], [-1.519, 1.616, 4.931], [-1.519, 7.424, 4.931], [1.518, 4.229, 5.055], [-1.518, 4.229, 5.054], [-1.52, 10.037, 5.055], [-3.04, 8.852, 6.873], [-3.036, 3.041, 6.873], [-0.0, 3.039, 6.879], [-3.04, 5.632, 6.963], [-3.04, 11.443, 6.971], [0.001, 5.631, 6.969], [-4.56, 4.435, 7.056], [-1.521, 4.432, 7.057], [1.518, 4.432, 7.059], [-3.042, 7.25, 7.798], [0.008, 7.251, 7.802], [0.001, 1.443, 7.816], [-1.519, 7.282, 8.823], [-4.552, 7.28, 8.843], [1.518, 7.282, 8.85], [-1.519, 10.13, 9.021], [-1.524, 4.323, 9.024], [1.521, 4.328, 9.027], [-0.002, 4.345, 10.068], [-3.042, 4.341, 10.072], [-3.035, 10.146, 10.073], [-1.52, 7.255, 10.708], [-4.555, 7.261, 10.745], [1.51, 7.242, 10.753], [-3.035, 5.981, 10.98], [-0.014, 5.983, 10.969], [0.014, 0.168, 10.981], [0.008, 2.717, 10.993], [-3.034, 8.514, 10.997], [-0.016, 8.524, 11.008], [-4.23, 4.528, 13.691], [-1.217, 1.633, 13.764], [-1.946, 6.915, 14.123], [1.087, 4.005, 14.132], [-4.566, 7.221, 14.138], [-1.525, 4.326, 14.196], [2.862, 5.516, 15.433], [-0.187, 8.429, 15.461], [1.18, 3.989, 16.971], [-1.864, 6.896, 16.984], [-4.596, 7.146, 16.835], [-1.56, 4.245, 16.859], [0.92, 6.653, 17.25], [-2.11, 9.569, 17.216], [-3.482, 5.363, 18.62], [-0.43, 2.452, 18.619], [1.246, 4.092, 19.908], [-1.795, 6.999, 19.903], [-2.101, 9.646, 20.17], [0.938, 6.743, 20.17], [-5.437, 6.488, 20.46], [-2.404, 3.587, 20.456], [-0.721, 5.228, 21.742], [-3.747, 8.126, 21.742], [-2.087, 9.728, 23.145], [0.963, 6.836, 23.109], [-2.341, 3.689, 23.377], [-5.373, 6.592, 23.369]]}, "structure_relaxed_in_r2scan": {"lattice_angstrom": [[3.038, 5.808, 0.0], [-6.077, 5.808, 0.0], [-2.618, 3.1, 40.566]], "species": ["Sb", "Sb", "Pt", "Pt", "Pt", "Pt", "Sb", "Sb", "Sb", "Sb", "O", "O", "O", "O", "O", "O", "Ga", "Ga", "Ga", "Ga", "Ga", "Ga", "O", "O", "O", "O", "O", "O", "Ga", "Ga", "Ga", "Ga", "Ga", "Ga", "O", "O", "O", "O", "O", "O", "O", "O", "O", "O", "O", "O", "Ga", "Ga", "Ga", "Ga", "Ga", "Ga", "O", "O", "O", "O", "O", "O", "Ga", "Ga", "Ga", "Ga", "Ga", "Ga", "O", "O", "O", "O", "O", "O", "O", "O", "O", "O", "O", "O", "Ga", "Ga", "Ga", "Ga", "Ga", "Ga", "O", "O", "O", "O", "O", "O", "Ga", "Ga", "Ga", "Ga", "Ga", "Ga", "O", "O", "O", "O", "O", "O", "O", "O", "O", "O", "O", "O", "Ga", "Ga", "Ga", "Ga", "Ga", "Ga", "O", "O", "O", "O", "O", "O", "Ga", "Ga", "Ga", "Ga", "Ga", "Ga", "O", "O", "O", "O", "O", "O", "Sb", "Sb", "Sb", "Sb", "Pt", "Pt", "Pt", "Pt", "Pt", "Pt", "Sb", "Sb", "Sb", "Sb", "Pt", "Pt", "Sb", "Sb", "Pt", "Pt", "Sb", "Sb", "Pt", "Pt", "Sb", "Sb", "Pt", "Pt"], "cartesian_positions_angstrom": [[-2.964, 6.045, -17.024], [0.039, 3.136, -17.022], [-1.205, 7.665, -15.544], [1.787, 4.664, -15.585], [-2.982, 5.858, -14.409], [-0.012, 2.994, -14.376], [-5.586, 6.219, -14.276], [-2.604, 3.266, -13.889], [-3.313, 8.539, -13.891], [-0.34, 5.645, -13.828], [-1.518, 7.473, -10.955], [-1.511, 1.667, -10.945], [-4.575, 7.474, -10.95], [1.505, 4.2, -10.935], [-1.522, 10.008, -10.931], [-1.507, 4.2, -10.919], [-3.041, 8.743, -10.745], [-0.002, 2.925, -10.702], [-3.039, 2.928, -10.737], [1.516, 5.841, -10.052], [-1.519, 5.847, -10.047], [-4.561, 5.84, -10.055], [-0.003, 0.046, -8.997], [-3.042, 5.86, -9.0], [-0.0, 5.861, -8.993], [-3.042, 8.716, -8.831], [-3.039, 2.91, -8.825], [-0.001, 2.909, -8.805], [1.524, 2.943, -7.798], [-1.522, 8.75, -7.81], [-1.526, 2.943, -7.796], [-3.039, 11.564, -7.05], [-3.041, 5.757, -7.05], [-0.001, 5.756, -7.047], [-4.559, 4.553, -6.946], [1.52, 4.555, -6.94], [-1.523, 4.557, -6.942], [-4.556, 7.147, -6.859], [-1.521, 7.15, -6.861], [1.517, 7.147, -6.857], [-3.039, 5.971, -5.034], [0.0, 0.163, -5.034], [-0.002, 5.971, -5.034], [-3.038, 8.578, -4.931], [0.0, 2.77, -4.931], [0.0, 8.578, -4.931], [-1.519, 7.369, -4.864], [-4.557, 7.369, -4.864], [-1.519, 1.561, -4.864], [-3.038, 4.38, -4.054], [-3.038, 10.188, -4.054], [0.0, 4.38, -4.054], [-1.519, 4.423, -3.02], [-4.557, 4.423, -3.02], [1.519, 4.423, -3.02], [-1.519, 7.234, -2.931], [-4.557, 7.234, -2.931], [1.519, 7.234, -2.931], [0.0, 7.276, -1.897], [-3.038, 7.276, -1.897], [0.0, 1.469, -1.897], [-1.519, 4.288, -1.087], [-1.519, 10.096, -1.087], [1.519, 4.288, -1.087], [0.0, 3.079, -1.02], [-3.038, 3.079, -1.02], [-3.038, 8.886, -1.02], [0.0, 5.69, -0.913], [-3.038, 5.69, -0.913], [-3.038, 11.498, -0.913], [-1.519, 4.504, 0.913], [-4.557, 4.504, 0.913], [1.519, 4.504, 0.913], [-1.519, 7.116, 1.02], [-4.557, 7.116, 1.02], [1.519, 7.116, 1.02], [0.0, 5.907, 1.087], [-3.038, 5.907, 1.087], [0.0, 0.099, 1.087], [-1.519, 2.918, 1.897], [-1.519, 8.726, 1.897], [1.519, 2.918, 1.897], [0.0, 2.961, 2.931], [-3.038, 2.961, 2.931], [-3.038, 8.769, 2.931], [0.0, 5.772, 3.02], [-3.038, 5.772, 3.02], [-3.038, 11.58, 3.02], [1.519, 5.814, 4.054], [-1.519, 5.814, 4.054], [-4.557, 5.814, 4.054], [0.0, 2.826, 4.864], [0.0, 8.634, 4.864], [-3.038, 8.634, 4.864], [-4.557, 7.424, 4.931], [-1.519, 1.616, 4.931], [-1.519, 7.424, 4.931], [1.519, 4.223, 5.033], [-1.518, 4.223, 5.032], [-1.518, 10.031, 5.033], [-3.037, 8.855, 6.856], [-3.036, 3.044, 6.86], [-0.002, 3.046, 6.859], [-3.036, 5.637, 6.937], [-3.039, 11.448, 6.938], [0.001, 5.64, 6.943], [-4.557, 4.438, 7.045], [-1.518, 4.437, 7.047], [1.519, 4.438, 7.047], [-3.034, 7.25, 7.791], [0.004, 7.251, 7.805], [-0.006, 1.443, 7.798], [-1.519, 7.285, 8.817], [-4.556, 7.285, 8.803], [1.521, 7.287, 8.829], [-1.519, 10.144, 8.989], [-1.517, 4.336, 8.995], [1.522, 4.342, 8.993], [0.003, 4.358, 10.049], [-3.039, 4.351, 10.043], [-3.035, 10.164, 10.048], [-1.518, 7.269, 10.724], [-4.555, 7.273, 10.701], [1.52, 7.262, 10.743], [-3.048, 5.999, 10.915], [-0.001, 5.998, 10.927], [0.014, 0.189, 10.931], [0.018, 2.724, 10.942], [-3.044, 8.529, 10.939], [-0.005, 8.533, 10.949], [-4.237, 4.616, 13.784], [-1.257, 1.715, 13.849], [-1.974, 6.986, 13.92], [1.024, 4.045, 14.204], [-4.571, 7.267, 14.327], [-1.577, 4.393, 14.356], [2.756, 5.592, 15.543], [-0.315, 8.432, 15.51], [1.119, 3.987, 17.085], [-1.901, 6.884, 17.115], [-4.636, 7.134, 16.974], [-1.622, 4.223, 16.974], [0.846, 6.665, 17.265], [-2.173, 9.571, 17.217], [-3.534, 5.346, 18.722], [-0.486, 2.448, 18.727], [1.286, 4.024, 19.984], [-1.75, 6.922, 19.978], [-2.1, 9.59, 20.209], [0.944, 6.687, 20.23], [-5.459, 6.454, 20.525], [-2.43, 3.544, 20.533], [-0.635, 5.126, 21.788], [-3.644, 8.04, 21.786], [-1.996, 9.602, 23.316], [1.063, 6.699, 23.253], [-2.26, 3.573, 23.403], [-5.326, 6.48, 23.322]]}}, {"contact_face": "(10-11)", "contact_strains_percent": [1.4, -5.4], "area_angstrom2": 52.9, "formula": "Ga48O72Pt18Sb20", "electron_barrier_eV": 1.28, "hole_barrier_eV": 2.9, "interface_energy_J_per_m2": 1.06, "k_mesh": [4, 4, 1], "largest_force_eV_per_angstrom": 0.087, "relaxation_settled": true, "thickest_mixed_layer_angstrom": 0.0, "contact_atoms": 38, "contact_atoms_over_3.6_angstrom_from_the_semiconductors": 31, "structure_from_the_learned_potential": {"lattice_angstrom": [[3.038, 5.808, 0.0], [-6.077, 5.808, 0.0], [-0.386, -3.489, 40.347]], "species": ["Sb", "Sb", "Pt", "Pt", "Pt", "Pt", "Sb", "Sb", "Sb", "Sb", "O", "O", "O", "O", "O", "O", "Ga", "Ga", "Ga", "Ga", "Ga", "Ga", "O", "O", "O", "O", "O", "O", "Ga", "Ga", "Ga", "Ga", "Ga", "Ga", "O", "O", "O", "O", "O", "O", "O", "O", "O", "O", "O", "O", "Ga", "Ga", "Ga", "Ga", "Ga", "Ga", "O", "O", "O", "O", "O", "O", "Ga", "Ga", "Ga", "Ga", "Ga", "Ga", "O", "O", "O", "O", "O", "O", "O", "O", "O", "O", "O", "O", "Ga", "Ga", "Ga", "Ga", "Ga", "Ga", "O", "O", "O", "O", "O", "O", "Ga", "Ga", "Ga", "Ga", "Ga", "Ga", "O", "O", "O", "O", "O", "O", "O", "O", "O", "O", "O", "O", "Ga", "Ga", "Ga", "Ga", "Ga", "Ga", "O", "O", "O", "O", "O", "O", "Ga", "Ga", "Ga", "Ga", "Ga", "Ga", "O", "O", "O", "O", "O", "O", "Sb", "Sb", "Sb", "Sb", "Pt", "Pt", "Pt", "Pt", "Pt", "Pt", "Sb", "Sb", "Sb", "Sb", "Pt", "Pt", "Sb", "Sb", "Pt", "Pt", "Sb", "Sb", "Pt", "Pt", "Sb", "Sb", "Pt", "Pt"], "cartesian_positions_angstrom": [[-0.031, 5.82, -16.855], [-3.065, 8.72, -16.831], [-1.695, 4.196, -15.453], [-4.717, 7.089, -15.423], [0.004, 5.906, -14.19], [-3.039, 8.803, -14.131], [2.621, 5.59, -14.123], [-0.417, 8.497, -14.117], [0.313, 3.212, -13.761], [-2.7, 6.11, -13.683], [-4.544, 7.473, -11.005], [-1.534, 1.676, -10.992], [-1.516, 7.478, -11.003], [-1.535, 4.215, -10.982], [-1.513, 10.014, -10.973], [1.53, 4.218, -10.965], [-0.008, 2.93, -10.76], [-3.036, 8.755, -10.745], [-3.039, 2.941, -10.709], [-4.551, 5.848, -10.07], [-1.521, 5.85, -10.068], [1.519, 5.858, -10.064], [-0.003, 5.867, -9.023], [0.005, 0.064, -9.025], [-3.036, 5.865, -9.019], [-0.002, 2.912, -8.854], [-3.034, 8.716, -8.844], [-3.039, 2.911, -8.824], [1.518, 2.942, -7.818], [-1.511, 2.944, -7.803], [-1.524, 8.752, -7.797], [-3.038, 11.57, -7.058], [0.001, 5.76, -7.056], [-3.039, 5.761, -7.054], [1.52, 4.559, -6.974], [-1.517, 4.559, -6.963], [-4.559, 4.562, -6.962], [-4.558, 7.155, -6.877], [1.522, 7.151, -6.875], [-1.52, 7.151, -6.872], [-3.039, 5.966, -5.052], [-0.0, 0.158, -5.054], [0.002, 5.966, -5.053], [-3.038, 8.578, -4.931], [0.0, 2.77, -4.931], [0.0, 8.578, -4.931], [-1.519, 7.369, -4.864], [-4.557, 7.369, -4.864], [-1.519, 1.561, -4.864], [-3.038, 4.38, -4.054], [-3.038, 10.188, -4.054], [0.0, 4.38, -4.054], [-1.519, 4.423, -3.02], [-4.557, 4.423, -3.02], [1.519, 4.423, -3.02], [-1.519, 7.234, -2.931], [-4.557, 7.234, -2.931], [1.519, 7.234, -2.931], [0.0, 7.276, -1.897], [-3.038, 7.276, -1.897], [0.0, 1.469, -1.897], [-1.519, 4.288, -1.087], [-1.519, 10.096, -1.087], [1.519, 4.288, -1.087], [0.0, 3.079, -1.02], [-3.038, 3.079, -1.02], [-3.038, 8.886, -1.02], [0.0, 5.69, -0.913], [-3.038, 5.69, -0.913], [-3.038, 11.498, -0.913], [-1.519, 4.504, 0.913], [-4.557, 4.504, 0.913], [1.519, 4.504, 0.913], [-1.519, 7.116, 1.02], [-4.557, 7.116, 1.02], [1.519, 7.116, 1.02], [0.0, 5.907, 1.087], [-3.038, 5.907, 1.087], [0.0, 0.099, 1.087], [-1.519, 2.918, 1.897], [-1.519, 8.726, 1.897], [1.519, 2.918, 1.897], [0.0, 2.961, 2.931], [-3.038, 2.961, 2.931], [-3.038, 8.769, 2.931], [0.0, 5.772, 3.02], [-3.038, 5.772, 3.02], [-3.038, 11.58, 3.02], [1.519, 5.814, 4.054], [-1.519, 5.814, 4.054], [-4.557, 5.814, 4.054], [0.0, 2.826, 4.864], [0.0, 8.634, 4.864], [-3.038, 8.634, 4.864], [-4.557, 7.424, 4.931], [-1.519, 1.616, 4.931], [-1.519, 7.424, 4.931], [1.52, 4.229, 5.053], [-1.521, 4.229, 5.054], [-1.518, 10.037, 5.054], [0.002, 3.042, 6.873], [-3.041, 3.042, 6.876], [-3.038, 8.846, 6.877], [-3.038, 11.439, 6.964], [-0.003, 5.633, 6.965], [-3.04, 5.634, 6.975], [1.518, 4.433, 7.054], [-1.521, 4.434, 7.057], [-4.559, 4.432, 7.059], [0.008, 1.442, 7.798], [-0.005, 7.25, 7.803], [-3.036, 7.251, 7.817], [1.522, 7.28, 8.823], [-4.559, 7.283, 8.844], [-1.516, 7.279, 8.852], [1.517, 4.328, 9.02], [-1.524, 10.129, 9.026], [-1.516, 4.326, 9.024], [-3.038, 4.338, 10.067], [0.002, 4.345, 10.071], [-3.044, 10.156, 10.072], [1.52, 7.254, 10.708], [-4.56, 7.249, 10.746], [-1.511, 7.265, 10.756], [-3.047, 5.978, 10.966], [-0.004, 0.18, 10.975], [0.016, 5.979, 10.985], [-0.003, 2.715, 11.002], [0.014, 8.519, 10.99], [-3.052, 8.528, 11.003], [1.189, 4.133, 13.69], [-1.823, 7.026, 13.768], [-1.096, 1.739, 14.114], [-4.129, 4.651, 14.122], [-4.556, 7.236, 14.132], [-1.518, 4.322, 14.2], [-2.878, 8.964, 15.423], [0.176, 6.049, 15.459], [-1.18, 1.768, 16.982], [-4.223, 4.673, 16.964], [-4.527, 7.328, 16.826], [-1.483, 4.421, 16.859], [2.105, 4.906, 17.214], [-0.924, 7.824, 17.246], [-2.621, 6.22, 18.606], [0.436, 3.306, 18.618], [-1.25, 1.667, 19.894], [-4.287, 4.574, 19.901], [-0.945, 7.729, 20.159], [2.094, 4.826, 20.174], [-0.641, 5.083, 20.457], [-3.682, 7.984, 20.448], [-5.364, 6.346, 21.739], [-2.342, 3.45, 21.728], [-0.964, 7.655, 23.135], [2.064, 4.738, 23.103], [-3.749, 7.884, 23.378], [-0.716, 4.981, 23.361]]}, "structure_relaxed_in_r2scan": {"lattice_angstrom": [[3.038, 5.808, 0.0], [-6.077, 5.808, 0.0], [-0.444, -3.275, 40.552]], "species": ["Sb", "Sb", "Pt", "Pt", "Pt", "Pt", "Sb", "Sb", "Sb", "Sb", "O", "O", "O", "O", "O", "O", "Ga", "Ga", "Ga", "Ga", "Ga", "Ga", "O", "O", "O", "O", "O", "O", "Ga", "Ga", "Ga", "Ga", "Ga", "Ga", "O", "O", "O", "O", "O", "O", "O", "O", "O", "O", "O", "O", "Ga", "Ga", "Ga", "Ga", "Ga", "Ga", "O", "O", "O", "O", "O", "O", "Ga", "Ga", "Ga", "Ga", "Ga", "Ga", "O", "O", "O", "O", "O", "O", "O", "O", "O", "O", "O", "O", "Ga", "Ga", "Ga", "Ga", "Ga", "Ga", "O", "O", "O", "O", "O", "O", "Ga", "Ga", "Ga", "Ga", "Ga", "Ga", "O", "O", "O", "O", "O", "O", "O", "O", "O", "O", "O", "O", "Ga", "Ga", "Ga", "Ga", "Ga", "Ga", "O", "O", "O", "O", "O", "O", "Ga", "Ga", "Ga", "Ga", "Ga", "Ga", "O", "O", "O", "O", "O", "O", "Sb", "Sb", "Sb", "Sb", "Pt", "Pt", "Pt", "Pt", "Pt", "Pt", "Sb", "Sb", "Sb", "Sb", "Pt", "Pt", "Sb", "Sb", "Pt", "Pt", "Sb", "Sb", "Pt", "Pt", "Sb", "Sb", "Pt", "Pt"], "cartesian_positions_angstrom": [[-0.065, 5.695, -17.044], [-3.074, 8.601, -17.006], [-1.801, 4.096, -15.567], [-4.817, 7.07, -15.569], [-0.042, 5.882, -14.425], [-3.04, 8.766, -14.36], [2.553, 5.544, -14.227], [-0.436, 8.471, -13.987], [0.291, 3.213, -13.877], [-2.698, 6.106, -13.841], [-4.542, 7.491, -10.958], [-1.52, 1.686, -10.955], [-1.525, 7.495, -10.946], [-1.524, 4.219, -10.938], [-1.522, 10.023, -10.928], [1.538, 4.219, -10.929], [0.002, 2.944, -10.75], [-3.034, 8.762, -10.707], [-3.036, 2.952, -10.726], [-4.553, 5.86, -10.055], [-1.518, 5.857, -10.052], [1.523, 5.864, -10.056], [0.003, 5.87, -9.002], [0.004, 0.068, -8.999], [-3.036, 5.87, -8.996], [0.003, 2.922, -8.835], [-3.035, 8.727, -8.809], [-3.037, 2.92, -8.819], [1.515, 2.949, -7.803], [-1.512, 2.948, -7.808], [-1.514, 8.757, -7.794], [-3.037, 11.571, -7.052], [0.002, 5.763, -7.052], [-3.036, 5.762, -7.05], [1.52, 4.563, -6.947], [-1.515, 4.56, -6.948], [-4.555, 4.563, -6.942], [-4.558, 7.155, -6.86], [1.522, 7.155, -6.862], [-1.516, 7.152, -6.859], [-3.037, 5.972, -5.035], [-0.0, 0.164, -5.034], [0.002, 5.972, -5.035], [-3.038, 8.578, -4.931], [0.0, 2.77, -4.931], [0.0, 8.578, -4.931], [-1.519, 7.369, -4.864], [-4.557, 7.369, -4.864], [-1.519, 1.561, -4.864], [-3.038, 4.38, -4.054], [-3.038, 10.188, -4.054], [0.0, 4.38, -4.054], [-1.519, 4.423, -3.02], [-4.557, 4.423, -3.02], [1.519, 4.423, -3.02], [-1.519, 7.234, -2.931], [-4.557, 7.234, -2.931], [1.519, 7.234, -2.931], [0.0, 7.276, -1.897], [-3.038, 7.276, -1.897], [0.0, 1.469, -1.897], [-1.519, 4.288, -1.087], [-1.519, 10.096, -1.087], [1.519, 4.288, -1.087], [0.0, 3.079, -1.02], [-3.038, 3.079, -1.02], [-3.038, 8.886, -1.02], [0.0, 5.69, -0.913], [-3.038, 5.69, -0.913], [-3.038, 11.498, -0.913], [-1.519, 4.504, 0.913], [-4.557, 4.504, 0.913], [1.519, 4.504, 0.913], [-1.519, 7.116, 1.02], [-4.557, 7.116, 1.02], [1.519, 7.116, 1.02], [0.0, 5.907, 1.087], [-3.038, 5.907, 1.087], [0.0, 0.099, 1.087], [-1.519, 2.918, 1.897], [-1.519, 8.726, 1.897], [1.519, 2.918, 1.897], [0.0, 2.961, 2.931], [-3.038, 2.961, 2.931], [-3.038, 8.769, 2.931], [0.0, 5.772, 3.02], [-3.038, 5.772, 3.02], [-3.038, 11.58, 3.02], [1.519, 5.814, 4.054], [-1.519, 5.814, 4.054], [-4.557, 5.814, 4.054], [0.0, 2.826, 4.864], [0.0, 8.634, 4.864], [-3.038, 8.634, 4.864], [-4.557, 7.424, 4.931], [-1.519, 1.616, 4.931], [-1.519, 7.424, 4.931], [1.518, 4.222, 5.033], [-1.521, 4.222, 5.033], [-1.519, 10.03, 5.033], [-0.002, 3.042, 6.856], [-3.041, 3.039, 6.86], [-3.038, 8.847, 6.858], [-3.04, 11.438, 6.936], [-0.004, 5.633, 6.943], [-3.039, 5.631, 6.944], [1.517, 4.432, 7.046], [-1.521, 4.432, 7.048], [-4.559, 4.43, 7.048], [-0.003, 1.436, 7.787], [-0.007, 7.245, 7.802], [-3.034, 7.244, 7.8], [1.519, 7.273, 8.81], [-4.561, 7.274, 8.805], [-1.521, 7.27, 8.831], [1.518, 4.323, 8.991], [-1.523, 10.124, 8.994], [-1.52, 4.322, 8.996], [-3.04, 4.326, 10.047], [0.0, 4.334, 10.046], [-3.042, 10.139, 10.049], [1.518, 7.24, 10.712], [-4.561, 7.236, 10.704], [-1.519, 7.246, 10.745], [-3.057, 5.971, 10.918], [0.002, 0.168, 10.922], [0.01, 5.972, 10.929], [0.005, 2.696, 10.94], [0.004, 8.505, 10.946], [-3.052, 8.508, 10.952], [1.202, 4.046, 13.791], [-1.794, 6.94, 13.828], [-1.061, 1.686, 14.001], [-4.064, 4.604, 14.151], [-4.531, 7.192, 14.299], [-1.471, 4.276, 14.363], [-2.762, 8.89, 15.514], [0.29, 6.028, 15.525], [-1.138, 1.778, 17.097], [-4.163, 4.684, 17.045], [-4.482, 7.344, 16.949], [-1.425, 4.44, 16.988], [2.168, 4.896, 17.207], [-0.857, 7.813, 17.259], [-2.591, 6.226, 18.715], [0.508, 3.308, 18.719], [-1.286, 1.733, 19.967], [-4.353, 4.641, 19.97], [-0.932, 7.782, 20.176], [2.058, 4.879, 20.266], [-0.641, 5.117, 20.52], [-3.646, 8.02, 20.527], [-5.43, 6.435, 21.777], [-2.455, 3.538, 21.772], [-1.062, 7.775, 23.303], [1.962, 4.86, 23.235], [-3.838, 7.986, 23.425], [-0.776, 5.086, 23.341]]}}, {"contact_face": "(10-10)", "contact_strains_percent": [5.1, -3.0], "area_angstrom2": 70.6, "formula": "Ga64O96Pt18Sb22", "electron_barrier_eV": 1.05, "hole_barrier_eV": 3.14, "interface_energy_J_per_m2": 1.16, "k_mesh": [6, 2, 1], "largest_force_eV_per_angstrom": 0.089, "relaxation_settled": true, "thickest_mixed_layer_angstrom": 0.0, "contact_atoms": 40, "contact_atoms_over_3.6_angstrom_from_the_semiconductors": 36, "structure_from_the_learned_potential": {"lattice_angstrom": [[0.0, 5.808, 0.0], [-12.153, 0.0, 0.0], [2.531, 1.353, 39.352]], "species": ["Pt", "Pt", "Pt", "Pt", "Pt", "Pt", "Sb", "Sb", "Sb", "Sb", "Sb", "O", "O", "O", "O", "O", "O", "O", "O", "Ga", "Ga", "Ga", "Ga", "Ga", "Ga", "Ga", "Ga", "O", "O", "O", "O", "O", "O", "O", "O", "Ga", "Ga", "Ga", "Ga", "Ga", "Ga", "Ga", "Ga", "O", "O", "O", "O", "O", "O", "O", "O", "O", "O", "O", "O", "O", "O", "O", "O", "Ga", "Ga", "Ga", "Ga", "Ga", "Ga", "Ga", "Ga", "O", "O", "O", "O", "O", "O", "O", "O", "Ga", "Ga", "Ga", "Ga", "Ga", "Ga", "Ga", "Ga", "O", "O", "O", "O", "O", "O", "O", "O", "O", "O", "O", "O", "O", "O", "O", "O", "Ga", "Ga", "Ga", "Ga", "Ga", "Ga", "Ga", "Ga", "O", "O", "O", "O", "O", "O", "O", "O", "Ga", "Ga", "Ga", "Ga", "Ga", "Ga", "Ga", "Ga", "O", "O", "O", "O", "O", "O", "O", "O", "O", "O", "O", "O", "O", "O", "O", "O", "Ga", "Ga", "Ga", "Ga", "Ga", "Ga", "Ga", "Ga", "O", "O", "O", "O", "O", "O", "O", "O", "Ga", "Ga", "Ga", "Ga", "Ga", "Ga", "Ga", "Ga", "O", "O", "O", "O", "O", "O", "O", "O", "Sb", "Sb", "Sb", "Sb", "Sb", "Pt", "Pt", "Pt", "Pt", "Pt", "Pt", "Sb", "Sb", "Sb", "Sb", "Sb", "Sb", "Pt", "Pt", "Pt", "Pt", "Pt", "Pt", "Sb", "Sb", "Sb", "Sb", "Sb", "Sb"], "cartesian_positions_angstrom": [[-10.631, 4.433, -16.175], [-10.63, 1.478, -16.176], [-2.532, 4.443, -16.103], [-6.567, 1.471, -16.086], [-6.568, 4.44, -16.091], [-2.532, 1.472, -16.099], [-8.632, 0.053, -14.903], [-0.469, 0.055, -14.905], [-4.547, 0.054, -14.763], [-5.991, 2.959, -13.898], [-3.076, 2.961, -13.909], [-4.555, 1.677, -11.004], [-10.634, 1.687, -10.993], [-1.497, 1.68, -10.99], [-7.617, 1.68, -10.99], [-4.557, 4.212, -10.981], [-10.636, 4.204, -10.97], [-7.618, 4.209, -10.966], [-1.499, 4.209, -10.966], [-6.094, 2.943, -10.738], [-3.023, 2.942, -10.734], [-12.144, 2.942, -10.691], [-9.127, 2.943, -10.692], [-4.556, 0.046, -10.08], [-10.633, 0.047, -10.085], [-7.603, 0.047, -10.074], [-1.51, 0.046, -10.073], [-6.078, 0.061, -9.034], [-3.036, 0.061, -9.033], [-9.121, 0.06, -9.023], [-12.145, 0.06, -9.022], [-6.079, 2.914, -8.841], [-3.035, 2.914, -8.838], [-9.118, 2.914, -8.808], [-12.149, 2.915, -8.807], [-4.558, 2.947, -7.812], [-7.588, 2.948, -7.796], [-1.525, 2.948, -7.794], [-10.633, 2.949, -7.775], [-6.075, 5.766, -7.064], [-3.04, 5.766, -7.064], [-9.114, 5.764, -7.06], [-0.0, 5.764, -7.059], [-4.557, 4.564, -6.971], [-1.521, 4.567, -6.961], [-7.592, 4.567, -6.962], [-10.633, 4.568, -6.945], [-4.558, 1.348, -6.877], [-7.592, 1.345, -6.872], [-1.522, 1.345, -6.871], [-10.634, 1.342, -6.864], [-3.041, 0.158, -5.05], [-0.003, 0.159, -5.047], [-9.111, 0.159, -5.047], [-6.073, 0.158, -5.05], [-3.038, 2.77, -4.931], [0.0, 2.77, -4.931], [-9.115, 2.77, -4.931], [-6.076, 2.77, -4.931], [-1.519, 1.561, -4.864], [-10.634, 1.561, -4.864], [-7.596, 1.561, -4.864], [-4.557, 1.561, -4.864], [-3.038, 4.38, -4.054], [0.0, 4.38, -4.054], [-9.115, 4.38, -4.054], [-6.076, 4.38, -4.054], [-1.519, 4.423, -3.02], [-10.634, 4.423, -3.02], [-7.596, 4.423, -3.02], [-4.557, 4.423, -3.02], [-1.519, 1.426, -2.931], [-10.634, 1.426, -2.931], [-7.596, 1.426, -2.931], [-4.557, 1.426, -2.931], [0.0, 1.469, -1.897], [-9.115, 1.469, -1.897], [-6.076, 1.469, -1.897], [-3.038, 1.469, -1.897], [-1.519, 4.288, -1.087], [-10.634, 4.288, -1.087], [-7.596, 4.288, -1.087], [-4.557, 4.288, -1.087], [0.0, 3.079, -1.02], [-9.115, 3.079, -1.02], [-6.076, 3.079, -1.02], [-3.038, 3.079, -1.02], [0.0, 5.69, -0.913], [-9.115, 5.69, -0.913], [-6.076, 5.69, -0.913], [-3.038, 5.69, -0.913], [-1.519, 4.504, 0.913], [-10.634, 4.504, 0.913], [-7.596, 4.504, 0.913], [-4.557, 4.504, 0.913], [-1.519, 1.308, 1.02], [-10.634, 1.308, 1.02], [-7.596, 1.308, 1.02], [-4.557, 1.308, 1.02], [0.0, 0.099, 1.087], [-9.115, 0.099, 1.087], [-6.076, 0.099, 1.087], [-3.038, 0.099, 1.087], [-1.519, 2.918, 1.897], [-10.634, 2.918, 1.897], [-7.596, 2.918, 1.897], [-4.557, 2.918, 1.897], [0.0, 2.961, 2.931], [-9.115, 2.961, 2.931], [-6.076, 2.961, 2.931], [-3.038, 2.961, 2.931], [0.0, 5.772, 3.02], [-9.115, 5.772, 3.02], [-6.076, 5.772, 3.02], [-3.038, 5.772, 3.02], [-10.634, 0.006, 4.054], [-7.596, 0.006, 4.054], [-4.557, 0.006, 4.054], [-1.519, 0.006, 4.054], [0.0, 2.826, 4.864], [-9.115, 2.826, 4.864], [-6.076, 2.826, 4.864], [-3.038, 2.826, 4.864], [-10.634, 1.616, 4.931], [-7.596, 1.616, 4.931], [-4.557, 1.616, 4.931], [-1.519, 1.616, 4.931], [-10.631, 4.227, 5.049], [-7.593, 4.228, 5.052], [-4.56, 4.228, 5.052], [-1.522, 4.227, 5.049], [0.0, 3.044, 6.865], [-3.041, 3.042, 6.872], [-9.111, 3.041, 6.872], [-6.076, 3.039, 6.877], [-0.001, 5.626, 6.948], [-3.042, 5.627, 6.964], [-9.113, 5.627, 6.963], [-6.078, 5.63, 6.972], [-1.521, 4.43, 7.06], [-10.635, 4.43, 7.06], [-4.561, 4.429, 7.065], [-7.595, 4.429, 7.065], [-12.151, 1.438, 7.776], [-9.106, 1.439, 7.795], [-3.043, 1.439, 7.795], [-6.074, 1.44, 7.811], [-1.514, 1.47, 8.807], [-10.635, 1.47, 8.808], [-4.553, 1.471, 8.838], [-7.596, 1.471, 8.838], [-1.514, 4.324, 9.024], [-10.641, 4.324, 9.024], [-4.558, 4.324, 9.035], [-7.598, 4.323, 9.035], [-3.032, 4.34, 10.076], [-9.123, 4.34, 10.076], [-0.001, 4.34, 10.084], [-6.078, 4.34, 10.085], [-1.51, 1.445, 10.692], [-10.643, 1.444, 10.692], [-4.542, 1.444, 10.735], [-7.61, 1.444, 10.734], [-9.132, 0.178, 10.966], [-3.017, 0.178, 10.966], [0.002, 0.183, 10.968], [-6.075, 0.176, 10.984], [-3.02, 2.706, 10.991], [-0.002, 2.699, 10.99], [-9.135, 2.705, 10.991], [-6.078, 2.706, 11.006], [-4.619, 1.409, 13.936], [-7.544, 1.405, 13.948], [-6.075, 4.31, 14.795], [-1.989, 4.309, 14.945], [-10.148, 4.311, 14.95], [-4.061, 5.727, 16.124], [-8.091, 2.892, 16.138], [-8.093, 5.727, 16.14], [-4.059, 2.891, 16.128], [0.005, 5.734, 16.219], [0.003, 2.882, 16.219], [-6.073, 1.404, 17.355], [-10.117, 1.407, 17.269], [-2.031, 1.405, 17.249], [-8.102, 4.311, 18.516], [-12.15, 4.31, 18.514], [-4.04, 4.312, 18.502], [-10.122, 2.859, 19.694], [-2.024, 2.846, 19.67], [-6.069, 2.871, 19.716], [-10.123, 5.764, 19.698], [-2.026, 5.776, 19.673], [-6.072, 5.75, 19.72], [-8.095, 1.407, 20.884], [-12.143, 1.41, 20.875], [-4.055, 1.408, 20.887], [-10.127, 4.309, 22.122], [-2.02, 4.309, 22.033], [-6.063, 4.309, 22.142]]}, "structure_relaxed_in_r2scan": {"lattice_angstrom": [[0.0, 5.808, 0.0], [-12.153, 0.0, 0.0], [2.561, 1.355, 39.285]], "species": ["Pt", "Pt", "Pt", "Pt", "Pt", "Pt", "Sb", "Sb", "Sb", "Sb", "Sb", "O", "O", "O", "O", "O", "O", "O", "O", "Ga", "Ga", "Ga", "Ga", "Ga", "Ga", "Ga", "Ga", "O", "O", "O", "O", "O", "O", "O", "O", "Ga", "Ga", "Ga", "Ga", "Ga", "Ga", "Ga", "Ga", "O", "O", "O", "O", "O", "O", "O", "O", "O", "O", "O", "O", "O", "O", "O", "O", "Ga", "Ga", "Ga", "Ga", "Ga", "Ga", "Ga", "Ga", "O", "O", "O", "O", "O", "O", "O", "O", "Ga", "Ga", "Ga", "Ga", "Ga", "Ga", "Ga", "Ga", "O", "O", "O", "O", "O", "O", "O", "O", "O", "O", "O", "O", "O", "O", "O", "O", "Ga", "Ga", "Ga", "Ga", "Ga", "Ga", "Ga", "Ga", "O", "O", "O", "O", "O", "O", "O", "O", "Ga", "Ga", "Ga", "Ga", "Ga", "Ga", "Ga", "Ga", "O", "O", "O", "O", "O", "O", "O", "O", "O", "O", "O", "O", "O", "O", "O", "O", "Ga", "Ga", "Ga", "Ga", "Ga", "Ga", "Ga", "Ga", "O", "O", "O", "O", "O", "O", "O", "O", "Ga", "Ga", "Ga", "Ga", "Ga", "Ga", "Ga", "Ga", "O", "O", "O", "O", "O", "O", "O", "O", "Sb", "Sb", "Sb", "Sb", "Sb", "Pt", "Pt", "Pt", "Pt", "Pt", "Pt", "Sb", "Sb", "Sb", "Sb", "Sb", "Sb", "Pt", "Pt", "Pt", "Pt", "Pt", "Pt", "Sb", "Sb", "Sb", "Sb", "Sb", "Sb"], "cartesian_positions_angstrom": [[-10.647, 4.437, -16.238], [-10.646, 1.474, -16.238], [-2.498, 4.44, -16.074], [-6.584, 1.456, -16.079], [-6.583, 4.456, -16.081], [-2.498, 1.472, -16.073], [-8.657, 0.052, -14.89], [-0.45, 0.052, -14.882], [-4.538, 0.052, -14.691], [-5.988, 2.957, -13.938], [-3.092, 2.957, -13.916], [-4.559, 1.678, -10.971], [-10.633, 1.687, -10.973], [-1.496, 1.681, -10.968], [-7.616, 1.681, -10.969], [-4.559, 4.209, -10.95], [-10.633, 4.202, -10.954], [-7.616, 4.206, -10.949], [-1.497, 4.206, -10.947], [-6.088, 2.941, -10.736], [-3.026, 2.941, -10.742], [-12.144, 2.941, -10.695], [-9.122, 2.941, -10.695], [-4.558, 0.045, -10.067], [-10.633, 0.045, -10.08], [-7.604, 0.045, -10.071], [-1.509, 0.045, -10.07], [-6.082, 0.059, -9.017], [-3.032, 0.059, -9.018], [-9.122, 0.058, -9.011], [-12.144, 0.058, -9.01], [-6.081, 2.916, -8.835], [-3.034, 2.916, -8.838], [-9.119, 2.918, -8.805], [-12.147, 2.917, -8.805], [-4.556, 2.948, -7.821], [-7.59, 2.95, -7.798], [-1.525, 2.95, -7.801], [-10.633, 2.951, -7.778], [-6.075, 5.765, -7.061], [-3.039, 5.766, -7.061], [-9.114, 5.765, -7.056], [-0.0, 5.765, -7.056], [-4.557, 4.563, -6.968], [-1.521, 4.566, -6.956], [-7.594, 4.566, -6.954], [-10.633, 4.567, -6.938], [-4.557, 1.348, -6.874], [-7.594, 1.344, -6.867], [-1.521, 1.345, -6.867], [-10.633, 1.342, -6.859], [-3.041, 0.163, -5.041], [-0.004, 0.164, -5.037], [-9.111, 0.164, -5.036], [-6.074, 0.163, -5.041], [-3.038, 2.77, -4.931], [0.0, 2.77, -4.931], [-9.115, 2.77, -4.931], [-6.076, 2.77, -4.931], [-1.519, 1.561, -4.864], [-10.634, 1.561, -4.864], [-7.596, 1.561, -4.864], [-4.557, 1.561, -4.864], [-3.038, 4.38, -4.054], [0.0, 4.38, -4.054], [-9.115, 4.38, -4.054], [-6.076, 4.38, -4.054], [-1.519, 4.423, -3.02], [-10.634, 4.423, -3.02], [-7.596, 4.423, -3.02], [-4.557, 4.423, -3.02], [-1.519, 1.426, -2.931], [-10.634, 1.426, -2.931], [-7.596, 1.426, -2.931], [-4.557, 1.426, -2.931], [0.0, 1.469, -1.897], [-9.115, 1.469, -1.897], [-6.076, 1.469, -1.897], [-3.038, 1.469, -1.897], [-1.519, 4.288, -1.087], [-10.634, 4.288, -1.087], [-7.596, 4.288, -1.087], [-4.557, 4.288, -1.087], [0.0, 3.079, -1.02], [-9.115, 3.079, -1.02], [-6.076, 3.079, -1.02], [-3.038, 3.079, -1.02], [0.0, 5.69, -0.913], [-9.115, 5.69, -0.913], [-6.076, 5.69, -0.913], [-3.038, 5.69, -0.913], [-1.519, 4.504, 0.913], [-10.634, 4.504, 0.913], [-7.596, 4.504, 0.913], [-4.557, 4.504, 0.913], [-1.519, 1.308, 1.02], [-10.634, 1.308, 1.02], [-7.596, 1.308, 1.02], [-4.557, 1.308, 1.02], [0.0, 0.099, 1.087], [-9.115, 0.099, 1.087], [-6.076, 0.099, 1.087], [-3.038, 0.099, 1.087], [-1.519, 2.918, 1.897], [-10.634, 2.918, 1.897], [-7.596, 2.918, 1.897], [-4.557, 2.918, 1.897], [0.0, 2.961, 2.931], [-9.115, 2.961, 2.931], [-6.076, 2.961, 2.931], [-3.038, 2.961, 2.931], [0.0, 5.772, 3.02], [-9.115, 5.772, 3.02], [-6.076, 5.772, 3.02], [-3.038, 5.772, 3.02], [-10.634, 0.006, 4.054], [-7.596, 0.006, 4.054], [-4.557, 0.006, 4.054], [-1.519, 0.006, 4.054], [0.0, 2.826, 4.864], [-9.115, 2.826, 4.864], [-6.076, 2.826, 4.864], [-3.038, 2.826, 4.864], [-10.634, 1.616, 4.931], [-7.596, 1.616, 4.931], [-4.557, 1.616, 4.931], [-1.519, 1.616, 4.931], [-10.63, 4.222, 5.038], [-7.593, 4.224, 5.042], [-4.561, 4.224, 5.041], [-1.522, 4.222, 5.037], [-0.0, 3.043, 6.861], [-3.04, 3.041, 6.868], [-9.112, 3.041, 6.869], [-6.077, 3.038, 6.875], [-0.0, 5.626, 6.942], [-3.04, 5.627, 6.958], [-9.113, 5.627, 6.959], [-6.077, 5.63, 6.969], [-1.52, 4.429, 7.058], [-10.633, 4.429, 7.058], [-4.559, 4.428, 7.064], [-7.594, 4.428, 7.064], [-12.153, 1.435, 7.781], [-9.109, 1.436, 7.803], [-3.044, 1.436, 7.801], [-6.077, 1.438, 7.821], [-1.515, 1.468, 8.808], [-10.639, 1.468, 8.808], [-4.553, 1.469, 8.837], [-7.599, 1.469, 8.84], [-1.513, 4.327, 9.014], [-10.641, 4.327, 9.013], [-4.554, 4.326, 9.022], [-7.599, 4.326, 9.022], [-3.03, 4.34, 10.074], [-9.124, 4.34, 10.074], [-0.0, 4.34, 10.082], [-6.076, 4.34, 10.077], [-1.512, 1.444, 10.698], [-10.642, 1.444, 10.698], [-4.546, 1.444, 10.739], [-7.607, 1.444, 10.745], [-9.136, 0.179, 10.95], [-3.019, 0.18, 10.952], [-0.001, 0.184, 10.955], [-6.075, 0.178, 10.956], [-3.018, 2.703, 10.974], [-0.001, 2.698, 10.976], [-9.137, 2.704, 10.972], [-6.075, 2.705, 10.979], [-4.646, 1.409, 13.977], [-7.544, 1.408, 13.955], [-6.099, 4.312, 14.727], [-1.979, 4.311, 14.938], [-10.186, 4.311, 14.931], [-4.055, 5.715, 16.122], [-8.137, 2.89, 16.117], [-8.137, 5.732, 16.117], [-4.054, 2.908, 16.124], [0.01, 5.733, 16.287], [0.009, 2.888, 16.287], [-6.081, 1.408, 17.312], [-10.12, 1.407, 17.262], [-2.043, 1.406, 17.2], [-8.092, 4.312, 18.488], [-12.14, 4.311, 18.553], [-4.043, 4.312, 18.493], [-10.115, 2.859, 19.666], [-2.015, 2.851, 19.634], [-6.065, 2.868, 19.696], [-10.116, 5.763, 19.667], [-2.015, 5.772, 19.635], [-6.065, 5.755, 19.697], [-8.09, 1.407, 20.782], [-12.14, 1.408, 20.841], [-4.037, 1.408, 20.836], [-10.108, 4.311, 22.07], [-1.996, 4.311, 22.018], [-6.035, 4.312, 22.13]]}}], "notes_on_the_results": {"notes": ["the search could add or remove atoms at the chemical potentials given, as if from a reservoir, and the interface energy includes what that gained; had the two crystals been their only source, with pure elements left over, the same cells would give 1.25 J/m², or less if those elements reacted in turn", "the valence edge is the highest level on the k-mesh, without spin–orbit coupling, so the gap and the hole barrier may be a little over this method's converged values"]}, "run_times": ["structure search with the learned potential PET-MAD, 3 runs (158 to 200 atoms): 628 to 1,226 s each on 16 vCPUs (AMD EPYC).", "r²SCAN relaxation, 3 runs (158 to 200 atoms): 325 to 660 s each on 16 vCPUs (Intel Xeon).", "r²SCAN single point (158 atoms): 1,382 s on 16 vCPUs (Intel Xeon).", "r²SCAN single point, 2 runs (158 to 200 atoms): 352 to 369 s each on 16 vCPUs (Intel Xeon)."]}